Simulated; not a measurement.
{"formula": "SrTa2S6", "space_group": "C2/m", "property": "electric field gradients and quadrupole couplings", "method": {"name": "r²SCAN+rVV10", "program": "dft", "known_error": "In our tests on 74 crystals, 83 quadrupole couplings of various elements lay typically 10% from the measured ones, and within 25% four times in five, though small ones can be far off."}, "notes": ["The gradients are for atoms at rest. Vzz is the tensor's principal value of largest size. A coupling is the size of eQVzz/h, for the isotope's tabulated quadrupole moment Q (Stone, IAEA, INDC(NDS)-0833, 2021). A site's number counts its element's sites in the structure's order.", "Spin–orbit coupling is left out, which can move the gradients at and beside Ta. In our tests it moved some heavy elements' by next to nothing, and Bi's in Bi₂Se₃ by over half.", "The remaining notes are on the crystal's structure and ground state.", "The gap in r²SCAN+rVV10 is typically 20 to 30% too narrow, by our tests."], "structure": {"cell": {"a": 11.876, "b": 4.669, "c": 9.033, "beta": 114.69}, "sites": [["Sr", "2a", 0, 0, 0], ["Ta", "4i", 0.1775, 0, 0.6224], ["S", "4i", 0.0078, 0, 0.68], ["S", "4i", 0.3066, 0, 0.4485], ["S", "4i", 0.3261, 0, 0.8805]], "relaxed_in": "r²SCAN+rVV10", "starting_structure": "a calculated one from the Alexandria database"}, "values": {"sites": {"Sr": {"Vzz_1e21_V_per_m2": 3.29, "asymmetry": 0.42, "isotope": "87Sr", "quadrupole_coupling_size_MHz": 24.3, "highest_NQR_line_MHz": 3.99}, "Ta": {"Vzz_1e21_V_per_m2": 11.1, "asymmetry": 0.51, "isotope": "181Ta", "quadrupole_coupling_size_MHz": 850, "highest_NQR_line_MHz": 177}, "S1": {"Vzz_1e21_V_per_m2": 3.82, "asymmetry": 0.48, "Vzz_axis": "along b", "isotope": "33S", "quadrupole_coupling_size_MHz": 6.41, "highest_NQR_line_MHz": 3.33}, "S2": {"Vzz_1e21_V_per_m2": -5.56, "asymmetry": 0.63, "Vzz_axis": "at 82° to its shortest bond (to Ta)", "isotope": "33S", "quadrupole_coupling_size_MHz": 9.33, "highest_NQR_line_MHz": 4.97}, "S3": {"Vzz_1e21_V_per_m2": -2.4, "asymmetry": 0.0, "Vzz_axis": "towards a neighbouring Ta", "isotope": "33S", "quadrupole_coupling_size_MHz": 4.02, "highest_NQR_line_MHz": 2.01}}}, "ground_state": {"method": "r²SCAN+rVV10", "program": "dft", "energy_above_hull_meV_per_atom": 101, "magnetic_order": "none"}, "notes_on_the_results": {"notes": ["By Löwdin's projections, S1's p orbital along the axis of Vzz holds 1.50 electrons, and the two across it 1.55 each on average; S2's p orbital along the axis of Vzz holds 1.65 electrons, and the two across it 1.50 each on average; S3's p orbital along the axis of Vzz holds 1.52 electrons, and the two across it 1.55 each on average. These counts move charge from anions to cations, so they compare only between sites with like neighbours, and to about 0.03 electron. In our tests an imbalance of under 0.2 electron followed the gradient poorly."]}, "run_times": {"this_property": ["r²SCAN+rVV10 single point with electric field gradients (9 atoms, 192 k-points): 10 s on 16 vCPUs (AMD EPYC).", "r²SCAN+rVV10 single point (9 atoms, 192 k-points): 9 s on 16 vCPUs (AMD EPYC).", "Together these used 5.1 vCPU-minutes."]}}